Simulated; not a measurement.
{"formula": "Ba(NH3)2Se2", "space_group": "P-1", "property": "Bader charges", "method": {"name": "r²SCAN+rVV10, with Bader's analysis of the density", "program": "our DFT code", "known_error": "In our tests on over 100 crystals, our DFT code's and VASP's mean charges of an element differed by 0.01 e in the median, and by about 0.3 e at most, in perchlorates, where our DFT code's match a calculation with all the electrons."}, "notes": ["A Bader charge is not an oxidation state: in a salt it's usually smaller, and in an alloy it also counts how the atoms share the space.", "Our own script averages the atoms' charges, and gives any maximum of the density on a bond between two like atoms of a non-metal or metalloid to those atoms.", "The remaining notes are on the crystal's structure and ground state.", "The gap in r²SCAN+rVV10 is typically 20 to 30% too narrow, by our tests."], "caution": "The crystal's structure or ground state is in some doubt; see the notes after the results.", "structure": {"cell": {"a": 4.568, "b": 4.553, "c": 7.868, "alpha": 81.77, "beta": 74.03, "gamma": 90.12}, "sites": [["Ba", "1a", 0, 0, 0], ["N", "2i", 0.2072, 0.1844, 0.6016], ["H", "2i", 0.0933, 0.3745, 0.6208], ["H", "2i", 0.1927, 0.132, 0.4827], ["H", "2i", 0.4298, 0.2386, 0.5862], ["Se", "2i", 0.435, 0.4387, 0.1587]], "relaxed_in": "r²SCAN+rVV10", "starting_structure": "a calculated one from the Alexandria database"}, "values": {"mean_charges_e": {"Ba": 1.5, "N": -1.17, "H": 0.38, "Se": -0.73}, "mean_basin_volumes_Å3": {"Ba": 26.6, "N": 17.5, "H": 4.1, "Se": 34.7}}, "ground_state": {"method": "r²SCAN+rVV10", "program": "our DFT code", "energy_above_hull_meV_per_atom": 10, "magnetic_order": "none"}, "notes_on_the_results": {"notes": ["The remaining notes are on the crystal's structure and ground state.", "The crystal's relaxation moved far from the starting structure."]}, "run_times": {"this_property": ["Our DFT code, r²SCAN+rVV10 single point with Bader charges (11 atoms, 280 k-points): 7 s on 16 vCPUs (Intel Xeon)."]}}